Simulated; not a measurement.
{"formula": "ZrO2", "space_group": "Pca2_1", "property": "point defect", "of": {"defect": "interstitial Fe"}, "method": {"name": "HSE06 supercell at one k-point, with the atoms relaxed from where r²SCAN left them after a search in PBEsol, and corrected for its size, with r²SCAN's changes of energy in a larger supercell of 192 atoms", "program": "VASP 6.6.1, with our DFT code for the band gap and the permittivities, and pydefect 0.10.1 for the correction", "known_error": "Twelve levels of V to Ni in five semiconductors, none an oxide or halide, lay 0.2 eV too near the valence band on average and up to 0.75; those tests had no larger supercell and no relaxation in the hybrid. This method failed a later check on impurities of many sorts, though it would have passed without the cases in Ge. It missed 11 of 52 measured levels, and we allowed at most a fifth. With each missed one put at a band edge, it was off by 17% of the gap on average, and a guess of mid-gap by 24%. That leaves out 54 more, which it hadn't settled or hadn't been run for. Of the 33 in hosts other than Ge it missed 2, and was off by 9%, against that guess's 24%."}, "notes": ["Charges from +4 to −2 were calculated, in a supercell of 96 atoms whose images lie 10.6 Å apart. There, at one mean-value k-point, away from Γ, VASP relaxed 49 defect structures with PBEsol, and then, with r²SCAN, the best at each charge that the defect held. A relaxation stops, often at its first step in the second functional, once it is predicted to gain under 4 meV more in the first or 8 meV in the second, and that gain is counted. One that runs out of steps may have up to 50 meV left. The size correction (after Kumagai and Oba) uses a static permittivity of 22 to 28 by axis.", "Only its likeliest places were calculated, so a lower one may have been missed.", "The remaining notes are on the crystal's structure and ground state.", "The gap in r²SCAN is typically 20 to 30% too narrow, by our tests."], "caution": "Some of these results are doubtful; see the notes after them.", "structure": {"cell": {"a": 5.287, "b": 5.073, "c": 5.098}, "sites": [["Zr", "4a", 0.0306, 0.2336, 0], ["O", "4a", 0.1342, 0.4323, 0.3582], ["O", "4a", 0.2294, 0.9637, 0.7512]], "relaxed_in": "r²SCAN", "starting_structure": "a calculated one from the Materials Project"}, "values": {"stable_charges": null, "transition_levels": null}, "ground_state": {"method": "r²SCAN", "program": "our DFT code", "energy_above_hull_meV_per_atom": 17, "magnetic_order": "none"}, "notes_on_the_results": {"notes": ["VASP then relaxed the perfect cell and seven of the defect's structures in HSE06, on the same lattice. The perfect cell's atoms moved by up to 0.02 Å, which gained 0.04 eV, and the defect's structures were given the same moves beforehand. The valence-band top is the perfect cell's highest level, moved by r²SCAN's step from its k-point to the true top. The gap of 5.51 eV is HSE06's by our DFT code on r²SCAN's structure, plus the 0.01 eV by which relaxing widened it at the cell's k-point.", "With r²SCAN, VASP also relaxed the states that are stable or nearly so in a larger supercell, of 192 atoms whose images lie 14.4 Å apart, and corrected them likewise. That changed their energies by +0.42 eV at +4, +0.23 eV at +3, +0.14 eV at +2, −0.01 eV at +1, −0.01 eV at 0, −0.02 eV at −1 and 0.00 eV at −2. HSE06 wasn't run in that cell, and its energies at those charges are given the same changes. A still larger cell might move a level by up to as much again, either way.", "Its levels in HSE06 aren't settled, since not every run finished soundly.", "Counting from the valence-band top, the study from r²SCAN's energies, in HSE06's gap of 5.50 eV on r²SCAN's structure, has (+4/+3) at 1.15 eV; (+3/+2) at 2.14 eV; (+2/+1) at 2.87 eV; (+1/0) at 4.05 eV; (0/−1) at 4.19 eV.", "These further numbers aren't settled. By HSE06's own states, at +4, +3, +2, +1, 0 and −1, (+4/+3) lies 0.85 eV above the valence-band top, (+3/+2) lies 2.05 eV above the valence-band top, (+2/+1) lies 2.66 eV below the conduction-band bottom, (+1/0) lies 1.12 eV below the conduction-band bottom and (0/−1) lies 0.91 eV below the conduction-band bottom.", "This defect has settled charges or levels only in r²SCAN, so no other functional confirms them.", "Across a series of dopants between the atoms in this crystal, r²SCAN and HSE06 agree on the trend of the levels that both give as values. Among 10 dopants, 40 pairs of those levels have the same charges and lie at least 5% of the gap apart in some functional, and both put 40 of these pairs in the same order. That leaves out any level that one of them doesn't settle, on which they may agree less. On whether a dopant can turn positive, negative, both or neither anywhere in the gap, they agree for 10 of the 10 whose stable charges both give. DD-RSH-CAM has too few of those levels to be compared.", "The remaining notes are on the crystal's structure and ground state.", "The crystal lies 17 meV per atom above another structure of this formula, a measured one (COD 2300296) in space group P2_1/c."]}, "run_times": {"this_property": ["Our DFT code, r²SCAN single point (12 atoms, 72 k-points): 4 s on 4 vCPUs (AMD EPYC).", "Our DFT code, HSE06 single point with band energies (12 atoms, 36 k-points, bands at 8 k-points): 55 s on 16 vCPUs (Intel Xeon).", "Our DFT code, r²SCAN single point with band energies (12 atoms, 128 k-points, bands at 4 k-points): 6 s on 4 vCPUs (AMD EPYC).", "Our DFT code, r²SCAN DFPT Γ-point phonons, permittivity and Born charges with their ground state (12 atoms, 72 k-points, further k-points of its own for the field's response): 13 s on 16 vCPUs (AMD EPYC).", "pydefect, finite-size charge corrections, 63 runs: 2 to 4 s each on 4 vCPUs (AMD EPYC), summing to 2.7 min.", "Its runs, timed or not, include those on the perfect crystal, and the semilocal search for the defect's structures."]}}